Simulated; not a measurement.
{"formula": "Bi3GaSb2O11", "space_group": "Pc", "property": "band gap", "method": {"name": "HSE06, without phonons or spin–orbit coupling, but for the values that name the coupling", "program": "dft", "known_error": "In our tests on 56 compounds of Tl, Pb or Bi, HSE06 without spin–orbit coupling missed the measured gap by 0.5 eV on average, and was usually too wide."}, "notes": ["HSE06's band edges were sought on its k-mesh, at points where the ground state's bands lie at or near their edges, and where its own levels pointed to a narrower gap. So a place that symmetry doesn't fix is usually taken from those bands, and is only rough.", "The change that spin–orbit coupling makes to the gap is from HSE06 made self-consistent with it.", "HSE06's band edges weren't searched for again with the coupling, so its gap with that may really be narrower.", "In our tests on 16 gaps under 4 eV, HSE06 with the coupling was 0.2 eV narrower than measured on average, and it can be 1 eV narrower in an ionic crystal.", "Coordinates of k are in the reciprocal axes of the conventional cell."], "caution": "The crystal's structure or ground state is in some doubt; see the notes after the results.", "structure": {"cell": {"a": 9.49, "b": 9.54, "c": 13.471, "beta": 134.91}, "sites": [["Bi", "2a", 0, 0.012, 0], ["Bi", "2a", 0.0296, 0.3607, 0.6136], ["Bi", "2a", 0.223, 0.0895, 0.857], ["Bi", "2a", 0.4808, 0.4886, 0.4809], ["Bi", "2a", 0.7024, 0.1404, 0.6101], ["Bi", "2a", 1.0013, 0.3987, 0.8577], ["Ga", "2a", 0.1554, 0.2568, 0.2384], ["Ga", "2a", 0.326, 0.2487, 0.5684], ["Sb", "2a", 0.4877, 0.4091, 0.2313], ["Sb", "2a", 0.4867, 0.0919, 0.2308], ["Sb", "2a", 0.644, 0.2511, 0.8855], ["Sb", "2a", 0.8448, 0.2458, 0.238], ["O", "2a", 0.0397, 0.2455, 0.4465], ["O", "2a", 0.2013, 0.3478, 0.8376], ["O", "2a", 0.2712, 0.0917, 0.2256], ["O", "2a", 0.2862, 0.4166, 0.2388], ["O", "2a", 0.3204, 0.036, 0.5694], ["O", "2a", 0.3369, 0.4639, 0.5695], ["O", "2a", 0.3497, 0.2508, 0.0949], ["O", "2a", 0.3484, 0.2568, 0.7274], ["O", "2a", 0.3729, 0.2608, 0.4486], ["O", "2a", 0.6308, 0.2501, 0.0261], ["O", "2a", 0.626, 0.2498, 0.3684], ["O", "2a", 0.6234, 0.2436, 0.7268], ["O", "2a", 0.6549, 0.4606, 0.8913], ["O", "2a", 0.6481, 0.0393, 0.8896], ["O", "2a", 0.6964, 0.4058, 0.2275], ["O", "2a", 0.7005, 0.0883, 0.2324], ["O", "2a", 0.7889, 0.356, 0.6312], ["O", "2a", 0.9368, 0.2401, 0.0249], ["O", "2a", 0.9885, 0.141, 0.6323], ["O", "2a", 0.9857, 0.1533, 0.837], ["O", "2a", 1.0124, 0.1105, 0.2471], ["O", "2a", 1.0001, 0.3906, 0.2459]], "relaxed_in": "r²SCAN", "starting_structure": "a calculated one from the Materials Project"}, "values": {"band_gap_eV": 4.25, "gap_type": "indirect", "valence_top_at": "near k = (0, 0, 0.36)", "conduction_bottom_at": "zone-boundary point k = (0.5, 0, −1)", "least_direct_gap_eV": 4.32, "least_direct_gap_at": "near k = (0.44, 0, −0.34)", "band_gap_with_spin_orbit_eV": 3.88, "gap_type_with_spin_orbit": "indirect, but nearly direct", "least_direct_gap_with_spin_orbit_eV": 3.91}, "ground_state": {"method": "r²SCAN", "program": "dft", "energy_above_hull_meV_per_atom": 0, "band_gap_eV": 3.44, "band_gap_with_spin_orbit_eV": 3.11, "magnetic_order": "none"}, "notes_on_the_results": {"notes": ["The remaining notes are on the crystal's structure and ground state.", "The ground state's band edges weren't searched for again with spin–orbit coupling, so its gap with that may be too wide."]}, "run_times": {"this_property": ["HSE06 single point with band energies, 2 runs (68 atoms): 32 s (4 k-points, bands at 3 k-points) and 93 s (8 k-points, bands at 8 k-points) on 32 vCPUs (AMD EPYC).", "HSE06+SOC single point with band energies (68 atoms, 4 k-points, bands at 3 k-points): 5.3 min on 32 vCPUs (AMD EPYC).", "Together these used 3.9 vCPU-hours."]}}